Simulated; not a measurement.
{"step": "NiCp(NO)* → Ni(Cp)* + NO*", "covered_by": "I*, 5 in the cell, or 4.8 a nm²", "abbreviations": {"Cp": "cyclopentadienyl, C5H5"}, "face": "δ-Ni₂Si(100)", "about": "Part of a network of reactions for the thermal atomic layer deposition of Ni2Si on itself. The slab was cut from the crystal at rev-vdW-DF2's lattice (a = 5.016, b = 3.715, c = 7.040 Å), and is 6.9 Å thick, with its lowest 44% of atoms held and Ni outermost. In rev-vdW-DF2 it had the lowest surface energy, by only 1 to 3%, of 57 endings of 9 low-index faces that aren't polar, each in its smallest cell, at chemical potentials midway between those of the film's equilibria with its two neighbouring solids. In rev-vdW-DF2's tests of this slab with Cl, CO and an adatom, a finer k-mesh than the energies' moved an energy of adsorption by up to 0.007 eV (0.5%), a wider cell (where the site was the same) by 0.009 eV (0.7%), and more held layers by 0.07 eV (5.0%), where the percentages are of those energies' mean size. The film is taken to be this form of the crystal, though it may grow in another, or be amorphous.", "method": "Plane-wave PAW DFT in our DFT code. rev-vdW-DF2 made the structures and vibrations, from starts that learned potentials proposed, and r²SCAN+rVV10, optB88-vdW and RPBE are single points on those structures. optB88-vdW is close kin to rev-vdW-DF2, so their agreement shows little. RPBE has no dispersion, so it binds large fragments too weakly, to the slab and to each other. A star marks what is adsorbed. Energies are electronic, with no zero-point energy unless they say so. PET-MAD ran with D3 dispersion. The slab is Ni48Si24, with its lowest 32 atoms held, in a cell of 1.05 nm² by 25 Å, with a dipole correction. Its k-mesh is 2×2 shifted for structures and 3×3 for energies, which are extrapolated from a Gaussian smearing of 0.2 eV. Each energy had a search for lower electronic states. rev-vdW-DF2's also tested for a magnet, and the other methods have spin only where it found one. In a bond or a structure the slab's atoms are marked (s) and the layer's (l), and z is from the slab's highest atom under the layer alone. Atoms count as bonded within 1.22 times the sum of their covalent radii plus 0.1 Å, and hollows of different stacking aren't told apart. Wavenumbers are with the slab held still, so by the reduced mass the stretch of a bond to one of its atoms is too low, by up to about half where that atom is much the lighter. The layer is held still too, so the stretch of a heavy atom's bond to one of its light atoms can be several times too low. The layer's copies are spectators, and whatever the equation names is added to them. Every structure has that same count, which stay whole on the slab but are arranged anew, and its energy is taken against the layer alone, as its own search arranged it, which needn't be the lowest way. What is added can squeeze the spectators into the rest of a small cell, which can cost more than on a wide face at this coverage. Only a metal atom that is added, bare or in a complex, may bond to spectators, and not if one of its ligands is their like. Any other bond to one counts as another species, and so as another step. Whether such a layer would form, or last at a process's temperature, isn't tested here. Each reactant and product is at its lowest found, in a cell of its own with the whole layer. But NiCp(NO)* was sought by landing the free molecule, so a lower form may lie behind a barrier. A path may pass through such a form, and the values still count from the given one.", "the_layer_alone_in_rev-vdW-DF2": {"copies_by_their_bonds": {"I to 2 Ni": 3, "I to 1 Ni and 1 Si": 2}}, "search": "The learned potential PET-MAD began 18 scans and 40 guesses with the bonds half made, tried tops in 64 further arrangements of the spectators, and refined the lowest. DFT tried 3 of its lowest paths, and a lower one may exist. Moves between sites, of the spectators too, are taken to be faster than the step.", "known_errors": ["Against 15 barriers of small molecules on Ru, Rh, Ir and NiAl, derived from measurements (three are those of functionals that match molecular beams, one of them RPBE), the mean absolute error was 0.41 eV (46% of the mean size) in rev-vdW-DF2, 0.50 (55%) in r²SCAN+rVV10, 0.35 (39%) in optB88-vdW and 0.16 (18%) in RPBE. On average rev-vdW-DF2 put the 7 from the gas 0.56 eV (77%) too low, the 5 splittings on the surface 0.29 eV (31%) too low and the 3 recombinations 0.28 eV (22%) too high. In rev-vdW-DF2, 29 differences between them of over 0.2 eV (0.87 on average) were 58% off, and 86% had the right sign. So rev-vdW-DF2 missed our pass mark (0.2 eV and 25%, with differences under 50% off and 85% right in sign). RPBE met it. Trends between faces are barely tested. No measured case had a halogen, a precursor or a large ligand, or was on Mo or a silicide.", "In all 26 whole reactions that were checked against tabulated enthalpies (of metal halides, carbonyls and RuO₄), all four methods put the way from the gaseous precursor to the film too far uphill, by a mean 1.6 to 1.9 eV a molecule (47% to 57% of the mean size). Their spread doesn't show this error, and how it's shared among the steps is unknown.", "That check is of clean faces. Among spectators only two values were checked, water's binding among O on Ru and CO's barrier to burning among O on Rh (with 0.44 of a layer, against the measured 0.5), and the mean absolute error was 0.18 eV (20% of the mean size) in rev-vdW-DF2, 0.33 (37%) in r²SCAN+rVV10, 0.18 (21%) in optB88-vdW and 0.27 (30%) in RPBE. These are too few for a pass.", "A lower arrangement may exist. A fragment that is no step's reactant has seldom had such a start.", "Of 161 random states and tops on covered faces, a search twice as long from another seed found one lower by over 0.1 eV for 29 (18%), by 1.12 eV at most, and only a higher one for 25. It found one for 1 of the 2 that had none.", "In 14 random cases with no spin in the narrower cells, VASP's r²SCAN+rVV10 gave the saddles' heights over their two ends within 0.008 eV of this program's on average (1.0% of their mean size), and 0.04 eV at worst."], "outcome": "In DFT a rough band between a minimum of the reactants and one of the products showed no saddle above both, so the top is the highest minimum on it.", "top_above_the_reactants_eV": {"covered": {"rev-vdW-DF2": 0.28, "r²SCAN+rVV10": 0.3, "optB88-vdW": 0.26, "RPBE": 0.22, "range": "0.08 eV, 30% of their mean size (0.04 eV without RPBE)"}, "clean": {"rev-vdW-DF2": 0.61, "r²SCAN+rVV10": 0.67, "optB88-vdW": 0.6, "RPBE": 0.44}}, "top_above_the_free_molecule_eV": {"covered": {"rev-vdW-DF2": -1.15, "r²SCAN+rVV10": -1.49, "optB88-vdW": -1.24, "RPBE": 0.92, "range": "2.41 eV, 201% of their mean size (0.34 eV without RPBE)", "signs": "differ, but only by RPBE's"}, "clean": {"rev-vdW-DF2": -2.33, "r²SCAN+rVV10": -2.6, "optB88-vdW": -2.27, "RPBE": -0.9}}, "rise_of_the_top_from_the_clean_face_eV": {"rev-vdW-DF2": 1.18, "r²SCAN+rVV10": 1.11, "optB88-vdW": 1.03, "RPBE": 1.82, "range": "0.79 eV, 61% of their mean size (0.15 eV without RPBE)", "signs": "agree"}, "entrance": "PET-MAD pressed the molecule through the layer onto the slab and lifted it off in several ways, and DFT relaxed only the highest point of the lowest one or two, with the height of its centre held and springs that keep its bonds from stretching far, which can raise it. A point whose layer then moved by over 0.8 Å is passed over, so the easiest way in may be lower. It lay 3.9 Å from the slab, and at -0.22 eV against the free molecule in rev-vdW-DF2. So no clear barrier over the gas was seen, but the potential may hide one further in.", "rates": {"about": "By transition-state theory, at kT/h over the highest in free energy of the top and the two sides, with no tunnelling, diffusion or count of equivalent paths. Where two fragments meet, a constant is per site, and is to be multiplied by both coverages. The adsorbate's atoms vibrate harmonically on a rigid slab, with imaginary modes and those under 50 cm⁻¹ raised to that, which understates the entropy of what is loosely bound. They leave out the layer's own vibrations and the entropy of its arrangements. The products apart have no energy here, so no rise to them is counted.", "°C": [200, 300, 400], "forward": {"rev-vdW-DF2_zero_point_change_to_the_top_eV": -0.02, "rev-vdW-DF2_prefactor_over_the_top_at_300_°C_per_s": "4.2e+13", "log10_rate_constant_per_s": {"rev-vdW-DF2": [10.8, 11.4, 11.8], "r²SCAN+rVV10": [10.6, 11.2, 11.6], "optB88-vdW": [10.9, 11.5, 11.9], "RPBE": [11.4, 11.9, 12.2], "range": [0.8, 0.7, 0.6], "range_without_RPBE": [0.3, 0.3, 0.3]}}, "from_the_gas": {"about": "Of an ideal gas that is trapped at every collision, and then either leaves or takes this step, on 15 sites a nm². It assumes a free way to where the path begins, which may be a ready hole in the layer, so the real chance may be orders of magnitude lower.", "collisions_per_site_and_s_at_10_Pa": [6500.0, 5900.0, 5500.0], "log10_chance_per_collision_if_the_way_in_is_free": {"rev-vdW-DF2": [0.0, 0.0, 0.0], "r²SCAN+rVV10": [0.0, 0.0, 0.0], "optB88-vdW": [0.0, 0.0, 0.0], "RPBE": [-14.3, -12.3, -10.9], "range": [14.3, 12.3, 10.9], "range_without_RPBE": [0.0, 0.0, 0.0]}}}, "in_rev-vdW-DF2": {"apart": {"NiCp(NO)*": "Ni to 2 Ni and 1 Si; C to 1 Ni (×2); N to 1 Ni"}, "along_the_path": {"before": {"eV_against_the_top_on_the_structures_mesh": -0.19, "parting_Ni1–N12_Å": 1.88, "bonded": "Ni to 2 Ni and 1 Si; C to 1 Ni (×2); N to 1 Ni; Ni to a spectator's I"}, "top": {"eV_against_the_top_on_the_structures_mesh": 0.0, "parting_Ni1–N12_Å": 2.68, "bonded": "Ni to 3 Ni and 1 Si; C to 1 Ni (×2); N to 1 Ni; Ni to a spectator's I"}, "after": {"eV_against_the_top_on_the_structures_mesh": 0.0, "parting_Ni1–N12_Å": 2.68, "bonded": "Ni to 3 Ni and 1 Si; C to 1 Ni (×2); N to 1 Ni; Ni to a spectator's I"}}, "at_the_top": {"bonds_to_the_slab_Å": {"Ni1–Si(s)": [2.26], "Ni1–Ni(s)": [2.53, 2.63, 2.69], "C8–Ni(s)": [2.06], "C10–Ni(s)": [2.13], "N12–Ni(s)": [1.68]}, "own_bonds_Å": {"Ni1–C2": 2.02, "Ni1–C4": 2.11, "C2–C4": 1.44, "C4–C6": 1.42, "C6–C8": 1.43, "C2–C10": 1.46, "C8–C10": 1.44, "N12–O13": 1.16}, "bader_charge_e": -0.22, "bader_charges_e": {"Ni1": 0.19, "C2": -0.11, "C4": -0.1, "C6": -0.04, "C8": -0.12, "C10": -0.12, "N12": 0.12, "O13": -0.38}, "work_function_eV": {"the_layer_alone": 5.03, "with_it": 4.86}, "wavenumbers_cm-1": "67 73 93 96 118 149 155 181 205 260 282 318 368 462 568 585 767 780 783 790 808 863 877 966 983 1028 1037 1070 1230 1293 1304 1372 1391 1767 3108 3109 3119 3125 3133", "to_the_nearest_spectators_Å": ["Ni1–I(l) 2.54", "H11–I(l) 2.83", "H3–I(l) 3.02"], "structure_Å": "Ni1 0.00 0.00 1.14; C2 -1.02 1.04 2.54; H3 -0.37 1.80 2.96; C4 -1.06 -0.35 2.93; H5 -0.35 -0.84 3.59; C6 -2.31 -0.89 2.53; H7 -2.63 -1.92 2.66; C8 -3.11 0.15 1.96; H9 -4.19 0.12 1.85; C10 -2.30 1.34 1.92; H11 -2.68 2.36 1.84; N12 0.55 -2.57 1.65; O13 0.71 -2.95 2.74; Si(s) -0.08 -0.07 -1.12; Ni(s) 2.12 -0.39 -0.46; Ni(s) 0.44 -2.33 0.00; Ni(s) -2.28 0.27 0.08; I(l) 2.38 0.20 2.01; I(l) -5.40 2.91 2.40; I(l) 1.19 4.13 1.83"}}, "notes": ["NiCp(NO)* is bound differently on the clean face (Ni to 3 Ni and 2 Si; C to 1 Ni (×4); N to 1 Ni), so the two faces' values are of unlike states.", "In RPBE the reactant lies above the free molecule at this structure, so barriers and rates from that state mean little there."], "doubts": ["Some of these results are doubtful; see the notes after them."], "notes_on_the_results": {"doubts": ["NiCp(NO)* on the clean face has a ring that lies on the slab, and holds its Ni by only one carbon, so it's well on the way to splitting.", "Another path has a saddle in rev-vdW-DF2, at +0.29 eV from this top."]}, "run_times": ["a search for a fragment's layers with the learned potential PET-MAD (82 atoms): 1,012 s on 16 vCPUs (AMD EPYC).", "anneals by molecular dynamics, and relaxations with a learned potential, and not DFT (77 atoms): 121 s on one shared H100.", "relaxations with a learned potential, and not DFT (77 atoms): 2 s on one shared H100.", "rev-vdW-DF2 relaxation of a slab in our DFT code, 5 runs (77 atoms): 70 to 257 s each on 16 vCPUs (AMD EPYC, Intel Xeon).", "rev-vdW-DF2 single point on a slab in our DFT code, with a search for lower electronic states, 4 runs (77 to 90 atoms): 33 to 745 s each on 16 vCPUs (AMD EPYC, Intel Xeon).", "a search for a fragment's poses with the learned potential PET-MAD (85 atoms): 647 s on 16 vCPUs (AMD EPYC).", "a search for a step's saddles with the learned potential PET-MAD, 2 runs (85 to 90 atoms): 1,114 to 1,496 s each on 16 vCPUs (AMD EPYC, Intel Xeon).", "a search for a fragment's poses among spectators with the learned potential PET-MAD (90 atoms): 1,092 s on 16 vCPUs (Intel Xeon).", "rev-vdW-DF2 search for a saddle and its ends in our DFT code, with the learned potential PET-MAD choosing the steps (90 atoms): 1,559 s on 16 vCPUs (AMD EPYC).", "r²SCAN+rVV10 single point on a slab in our DFT code, with a search for lower electronic states, 2 runs (77 to 90 atoms): 353 to 502 s each on 16 vCPUs (Intel Xeon).", "optB88-vdW single point on a slab in our DFT code, with a search for lower electronic states, 2 runs (77 to 90 atoms): 53 to 86 s each on 16 vCPUs (Intel Xeon).", "RPBE single point on a slab in our DFT code, with a search for lower electronic states, 2 runs (77 to 90 atoms): 92 to 95 s each on 16 vCPUs (Intel Xeon).", "rev-vdW-DF2 force constants of an adsorbate by finite differences in our DFT code, 3 runs (90 atoms): 379 to 975 s each on 16 vCPUs (AMD EPYC, Intel Xeon)."]}